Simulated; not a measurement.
{"formula": "Cr4AlSi", "space_group": "P4/mmm", "property": "magnetic ground state among collinear orders", "method": {"name": "r²SCAN", "program": "dft", "known_error": "On metals of V to Ni other than oxides and halides in our tests, it told rightly whether a magnet has a net moment or is an antiferromagnet in 82 of 96, made strong magnets' net moments 14% too large on average, and gave moments to 13 of 22 that have no magnetic order. Its competing phases and elements may have used any of our builds. Put on one zero, their energies agreed within 0.13 meV per atom in nine of ten, but about one magnetic run in fifty ended in another state."}, "notes": ["The moments are spins alone, and a site's is that within a sphere whose radius is about 0.4 of its atom's shortest bond.", "A label such as Cr1 counts that element's sites, in the structure's order.", "The polarisation is averaged over about 0.1 eV.", "Moments that are too large can reverse the polarisation's sign, as they do in iron.", "r²SCAN puts the magnetic metals Cr, Fe and Co too low in energy beside many of their compounds, so one that has been made can seem unstable, most of all where that element is among its competing phases.", "In our tests r²SCAN made most magnetic metals' net moments too large, a few by over half. A weak moment can be several times too large, and even a large one may not be real."], "caution": "Some of these results are doubtful; see the notes after them.", "structure": {"cell": {"a": 2.99, "c": 8.419}, "sites": [["Cr", "2g", 0, 0, 0.3394], ["Cr", "2h", 0.5, 0.5, 0.1818], ["Al", "1a", 0, 0, 0], ["Si", "1d", 0.5, 0.5, 0.5]], "relaxed_in": "r²SCAN", "starting_structure": "a calculated one from the Open Quantum Materials Database"}, "values": {"magnetic_order": "ferrimagnetic", "kind_of_order_is_decided_in_this_method": true, "net_moment_μB_per_formula_unit": 0.76, "magnetisation_T": 0.12, "site_moments_μB": {"Cr1": -1.78, "Cr2": 2.13, "Al": -0.07, "Si": 0.08}, "spin_polarisation_at_fermi_level_percent": 41, "list_of_orders": [{"order": "the ground state's order (spins opposed in all of the Cr1–Cr2 pairs at 2.50 Å, none of the Cr1–Cr1 pairs at 2.70 Å, none of the Cr2–Cr2 pairs at 2.99 Å, none at 3.06 Å and none at 5.36 Å)", "energy_meV_per_magnetic_atom": 0}, {"order": "spins opposed in all of the Cr1–Cr2 pairs at 2.50 Å, none of the Cr1–Cr1 pairs at 2.70 Å, none of the Cr2–Cr2 pairs at 2.99 Å, all at 3.06 Å and none at 5.36 Å", "energy_meV_per_magnetic_atom": 61}, {"order": "spins opposed in all of the Cr1–Cr2 pairs at 2.50 Å, all of the Cr1–Cr1 pairs at 2.70 Å, none of the Cr2–Cr2 pairs at 2.99 Å, none at 3.06 Å and all at 5.36 Å", "energy_meV_per_magnetic_atom": 70}]}, "ground_state": {"method": "r²SCAN", "program": "dft", "energy_above_hull_meV_per_atom": 87}, "notes_on_the_results": {"notes": ["By their coarse meshes of k-points, the list's energies can be several meV off.", "Spins are opposed in all of the Cr1–Cr2 pairs at 2.50 Å and in none of the Cr1–Cr1 pairs at 2.70 Å.", "This is the lowest state found from 31 collinear starts. The list's distances and energies, per Cr, are from rougher runs with fewer k-points, on the structure relaxed from parallel spins. Some spins of a parallel start turned over by themselves, so there is no relaxed parallel state to compare with. The list leaves out further states, from +142 up."]}}